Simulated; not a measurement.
{"formula": "Mg2CdO3", "space_group": "P-3m1", "property": "point defect", "of": {"defect": "interstitial Mg"}, "method": {"name": "HSE06 supercell at one k-point, with the atoms held where r²SCAN left them after a search in PBEsol, and corrected for its size", "program": "VASP 6.6.1, with our DFT code for the band gap and the permittivities, and pydefect 0.10.1 for the correction"}, "notes": ["Charges from +2 to 0 were calculated, in a supercell of 72 atoms whose images lie 9.9 Å apart. There, at one mean-value k-point, away from Γ, VASP relaxed seven defect structures with PBEsol, and then, with r²SCAN, the best at each charge that the defect held. A relaxation stops, often at its first step in the second functional, once it is predicted to gain under 4 meV more in the first or 8 meV in the second, and that gain is counted. One that runs out of steps may have up to 50 meV left. The size correction (after Kumagai and Oba) uses a static permittivity of 12.3 to 13.3 by axis.", "Only its likeliest places were calculated, so a lower one may have been missed. Only the nearest neighbours are listed, so longer bonds may be left out.", "The remaining notes are on the crystal's structure and ground state.", "The gap in r²SCAN is typically 20 to 30% too narrow, by our tests."], "caution": "Some of these results are doubtful; see the notes after them.", "structure": {"cell": {"a": 3.08, "c": 7.702}, "sites": [["Mg", "2d", "1/3", "2/3", 0.344], ["Cd", "1a", 0, 0, 0], ["O", "1b", 0, 0, 0.5], ["O", "2d", "1/3", "2/3", 0.8055]], "relaxed_in": "r²SCAN", "starting_structure": "a calculated one from the Open Quantum Materials Database"}, "values": {"host_band_gap_eV": 3.65, "stable_charges": [2, 1, 0], "further_charges_may_be_stable": true, "transition_levels": [{"charges": "+2/+1", "above_valence_band_eV": 2.62, "below_conduction_band_eV": 1.03}, {"charges": "+1/0", "above_valence_band_eV": 3.21, "below_conduction_band_eV": 0.44}]}, "ground_state": {"method": "r²SCAN", "program": "our DFT code", "energy_above_hull_meV_per_atom": 53, "magnetic_order": "none"}, "notes_on_the_results": {"notes": ["VASP then ran HSE06 on three of the defect's structures and on the perfect cell, with the atoms held. Those are the states that were stable in r²SCAN or might become so, and the hybrid hasn't tested any other charge. The valence-band top is the perfect cell's highest level, moved by r²SCAN's step from its k-point to the true top, and the gap of 3.6 eV is HSE06's by our DFT code.", "As the Fermi level rises through the gap, the defect's charge goes from +2 to +1, then 0. (+2/+1) lies 2.62 eV above the valence-band top and 1.03 eV below the conduction-band bottom. (+1/0) lies 3.21 eV above the valence-band top and 0.44 eV below the conduction-band bottom. No negative state was found to be stable in the gap.", "Counting from the valence-band top, the study from r²SCAN's energies, in the same gap, has (+2/+1) at 2.80 eV; (+1/0) at 3.22 eV.", "At a charge of +2, it has 4 O at 1.90 to 1.94 Å. At a charge of +1, with one unpaired electron, it has 4 O at 1.86 to 2.02 Å. At a charge of 0, it has 4 O at 1.87 to 2.13 Å.", "No run was made at a negative charge, since the search stops where PBEsol shows no level of the defect's own for more electrons, so such a state isn't ruled out.", "HSE06 often makes so wide a gap too narrow, by a few tenths of an eV or, in the widest, by over 2 eV, so levels may lie further from one edge or both than is given, and one just inside the true gap may be missed."], "on_the_method": {"known_error": "This sort of defect wasn't checked systematically, but donors' levels deeper than 0.1 eV were 0.3 eV from measured ones on average, and anion vacancies' 0.5 eV."}}, "run_times": {"this_property": ["Our DFT code, r²SCAN single point (6 atoms, 144 k-points): 4 s on 4 vCPUs (Intel Xeon 6975P-C).", "Our DFT code, HSE06 single point with band energies (6 atoms, 144 k-points, bands at 3 k-points): 22 s on 16 vCPUs (Intel Xeon).", "Our DFT code, r²SCAN single point with band energies (6 atoms, 400 k-points, bands at 4 k-points): 8 s on 4 vCPUs (Intel Xeon).", "Our DFT code, r²SCAN DFPT Γ-point phonons, permittivity and Born charges with their ground state (6 atoms, 243 k-points, further k-points of its own for the field's response): 14 s on 16 vCPUs (AMD EPYC).", "pydefect, finite-size charge corrections, 9 runs: 2 to 3 s each on 4 vCPUs, summing to 19 s.", "Its runs, timed or not, include those on the perfect crystal, and the semilocal search for the defect's structures."]}}